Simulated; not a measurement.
{"formula": "K3Bi3SnS8", "space_group": "R-3m", "property": "band gap", "method": {"name": "HSE06, without phonons or spin–orbit coupling, but for the values that name the coupling", "program": "dft", "known_error": "In our tests on 56 compounds of Tl, Pb or Bi, HSE06 without spin–orbit coupling missed the measured gap by 0.5 eV on average, and was usually too wide."}, "notes": ["HSE06's band edges were sought on its k-mesh, at points where the ground state's bands lie at or near their edges, and where its own levels pointed to a narrower gap. So a place that symmetry doesn't fix is usually taken from those bands, and is only rough.", "The change that spin–orbit coupling makes to the gap is from HSE06 made self-consistent with it.", "In our tests on 16 gaps under 4 eV, HSE06 with the coupling was 0.2 eV narrower than measured on average, and it can be 1 eV narrower in an ionic crystal.", "Coordinates of k are in the reciprocal axes of the conventional cell."], "values": {"band_gap_eV": 1.92, "gap_type": "indirect", "valence_top_at": "near k = (0.27, 0.27, 0.24)", "conduction_bottom_at": "Γ", "least_direct_gap_eV": 2.54, "least_direct_gap_at": "near k = (0.15, 0.15, 0)", "band_gap_with_spin_orbit_eV": 1.73, "least_direct_gap_with_spin_orbit_eV": 2.27}, "structure": {"cell": {"a": 8.027, "c": 22.472}, "sites": [["K", "9d", 0.5, 0, 0.5], ["Bi", "9e", 0.5, 0, 0], ["Sn", "3a", 0, 0, 0], ["S", "6c", 0, 0, 0.262], ["S", "18h", 0.1532, 0.8468, 0.0663]], "relaxed_in": "r²SCAN+rVV10", "starting_structure": "a calculated one from the Alexandria database"}, "ground_state": {"method": "r²SCAN+rVV10", "program": "dft", "energy_above_hull_meV_per_atom": 12, "band_gap_eV": 1.39, "band_gap_with_spin_orbit_eV": 1.37, "magnetic_order": "none"}, "run_times": {"this_property": ["HSE06 single point with band energies, 2 runs (15 atoms): 12 s (2×2×2 k-mesh, bands at 2 k-points) and 60 s (50 k-points, bands at 4 k-points) on 16 vCPUs.", "HSE06+SOC single point with band energies (15 atoms, 2×2×2 k-mesh, bands at 2 k-points): 65 s on 16 vCPUs (Intel Xeon).", "Together these used 37 vCPU-minutes."]}}